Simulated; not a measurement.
{"property": "how strain changes a point defect's energies", "host": "hcp Ti", "formula": "Ti", "defect": "Fe on a site of Ti", "symbol": "Fe_Ti", "method": "Plane-wave PAW DFT, in a supercell of 96 sites with 6×6×4 k-points, Methfessel–Paxton smearing of 0.2 eV and the defect's own symmetry, at 0 K and without vibrations, dispersion or spin–orbit coupling. It started on that site and was rattled and relaxed, and no other site was searched. PBEsol relaxed the atoms to 0.005 eV/Å without strain, and to 0.01 at each strain of the series. r²SCAN and RPBE each moved the atoms again, without strain. Each method has its own lattice and elastic constants, and its cutoff's middle is 390 eV in PBEsol, 570 eV in r²SCAN and 390 eV in RPBE. Each relaxed cell was searched for lower electronic states of that symmetry. A strained one starts from the unstrained structure and magnetic order, so another form may come lower under strain. Dipoles come from the stress less the perfect supercell's, averaged over the defect's own symmetry.", "known_error": "On about 4×4×4 k-points the main method (PBEsol, or RPBE in Fe, Co and Ni) missed 63 measured volumes of solutes and vacancies in elemental metals by just over 25% of their mean size on average, with every clear sign right, which narrowly fails a mark that was set beforehand. It was worst in iron and for both vacancies that were checked, whose contractions came out about twice the measured ones. No compound was checked. The series' departures from straight lines depend on the k-mesh, and are unsure.", "definitions": "Strain and stress are positive in tension. The conventional cell's a lies along x and its b in the plane of x and y, and tensors are listed as xx, yy, zz, yz, xz and xy. The elastic dipole is minus the formation energy's slope in the strain, with the atoms' chemical potentials fixed. The relaxation volume is that energy's slope in the pressure, where 1 Å³ is 6.24 meV/GPa. It's the crystal's change of volume at a fixed number of sites. An atom's listed neighbours are only its nearest, and may leave out bonds that are over about a tenth longer. Under biaxial strain the crystal is a film on the named plane with a free face, and under uniaxial stress a bar along the named direction with free sides, both by linear elasticity. Slopes are for the printed orientation under each equivalent plane or direction. The series takes at each sign the one that lowers the energy most, as if the defect could turn.", "notes": ["In this host the slopes under biaxial strain or uniaxial stress may depend on the k-mesh. In three of eight repeats on a finer k-mesh in non-cubic metals, a single defect's slope under biaxial strain or uniaxial stress moved by 12 to 17%, while its volume held.", "r²SCAN has no value for the defect, since an atom moved 0.68 Å from PBEsol's structure.", "RPBE has no value for the defect, since an atom moved 0.68 Å from PBEsol's structure.", "In PBEsol a first series tipped the defect into a form that is 0.10 eV lower even without strain, and all its values are for that form."], "host_crystal": {"space_group": "P6_3/mmc", "a_b_c_Å": {"PBEsol": [2.901, 2.901, 4.589], "r²SCAN": [2.936, 2.936, 4.637], "RPBE": [2.967, 2.967, 4.695]}, "volume_per_atom_Å3": {"PBEsol": 16.72, "r²SCAN": 17.3, "RPBE": 17.89}, "bulk_modulus_GPa": {"PBEsol": 120, "r²SCAN": 118, "RPBE": 106}, "elastic_constants_in_PBEsol_GPa": {"C11": 178, "C12": 95, "C13": 82, "C33": 201, "C44": 41, "C66": 41}}, "structure_in_PBEsol": {"point_group_within_0.04_Å": "mm2", "in_words": "One Fe has 2 Ti at 2.36 Å and 4 Ti at 2.66 Å, and lies 0.68 Å from a site of Ti, which in the perfect crystal has 12 neighbours at a mean 2.87 Å.", "nearest_atoms_Å": ["Fe 0.00 0.00 0.00", "Ti 1.45 -1.86 0.00", "Ti -1.45 -1.86 0.00", "Ti 1.43 -0.12 2.24", "Ti 1.43 -0.12 -2.24", "Ti -1.43 -0.12 2.24", "Ti -1.43 -0.12 -2.24"]}, "elastic_dipole_eV": {"PBEsol": [-1.5, -6.7, -7.3, 0.0, 0.0, 0.0]}, "relaxation_volume_Å3": {"PBEsol": -6.9}, "slopes_of_the_formation_energy": {"meV_per_%_of_biaxial_strain": {"(0 0 1)": {"PBEsol": 22}}, "meV_per_%_of_strain_under_uniaxial_stress": {"[1 0 0]": {"PBEsol": -31}, "[1 1 0], [0 1 0]": {"PBEsol": 25}}}, "agreement_of_the_methods": "No second method gave the same states, so these values aren't confirmed.", "series_in_PBEsol": {"hydrostatic_pressure": {"volume_change_%": [-1.5, 0.0, 1.5], "pressure_GPa": [1.85, 0.0, -1.74], "defect": {"change_in_formation_energy_meV": [-79, 0, 75], "mean_distance_from_Fe_to_its_2_nearest_Ti_Å": [2.364, 2.36, 2.357]}}, "biaxial_strain_on_(0 0 1)": {"strain_%": [-2.0, -1.0, 0.0, 1.0, 2.0], "stress_GPa": [-4.26, -2.1, 0.0, 2.02, 3.93], "volume_change_per_unit_strain": 1.18, "defect": {"change_in_formation_energy_meV": [-77, -30, 0, 13, 7], "mean_distance_from_Fe_to_its_2_nearest_Ti_Å": [2.359, 2.359, 2.36, 2.365, 2.369]}}, "uniaxial_stress_along_[1 0 0]_unless_another_is_named": {"strain_%": [-1.0, 0.0, 1.0], "stress_GPa": [-1.24, 0.0, 1.11], "volume_change_per_unit_strain": 0.34, "defect": {"direction": ["[1 1 0]", null, "[1 0 0]"], "change_in_formation_energy_meV": [-28, 0, -38], "mean_distance_from_Fe_to_its_2_nearest_Ti_Å": [2.378, 2.36, 2.39]}}}, "run_times": ["PBEsol relaxation, in the DFT code (96 atoms): 147 s on 32 vCPUs (Intel Xeon).", "PBEsol relaxation and search for lower states of the perfect supercell, in the DFT code (96 atoms): 93 s on 32 vCPUs (AMD EPYC).", "PBEsol relaxation and search for lower states, in the DFT code, 2 runs (96 atoms): 568 to 1,255 s each on 32 vCPUs (AMD EPYC 9755).", "PBEsol relaxations and searches for lower states under strain of the perfect supercell, in the DFT code, 4 runs (96 atoms): 123 to 319 s each on 32 vCPUs (AMD EPYC).", "PBEsol relaxations and searches for lower states under strain, in the DFT code, 6 runs (96 atoms): 887 to 5,133 s each on 32 vCPUs (AMD EPYC 9755, Intel Xeon).", "r²SCAN relaxation and search for lower states of the perfect supercell, in the DFT code (96 atoms): 184 s on 32 vCPUs (Intel Xeon).", "r²SCAN relaxation and search for lower states, in the DFT code (96 atoms): 1,467 s on 32 vCPUs (AMD EPYC).", "RPBE relaxation and search for lower states of the perfect supercell, in the DFT code (96 atoms): 54 s on 32 vCPUs (AMD EPYC).", "RPBE relaxation and search for lower states, in the DFT code (96 atoms): 1,413 s on 32 vCPUs (Intel Xeon)."]}